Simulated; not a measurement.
{"formula": "Li2CePN", "space_group": "I4/mcm", "property": "orbital make-up of the electronic states", "method": {"name": "r²SCAN, with Löwdin's projections of the states", "program": "our DFT code", "known_error": "In our tests on 61 crystals, our DFT code and VASP agreed within 0.05 eV on a centre and 1 point on a share nine times in ten, but another choice of orbitals often changes a share by 10 to 60% of itself, and typically moves a centre by 0.1 eV, or by 0.3 for an early metal's d and 0.7 for a metal's p."}, "notes": ["Our DFT code projects the states on free atoms' orbitals, made orthogonal by Löwdin's method, and our own script averages over energy, so counts and shares are approximate.", "A shell's centre is the mean energy of the middle 80% of its filled states, over all its element's atoms, and its marks are the means around their 10% and 90% points. Its count includes its share of the bonds, so a formally empty shell has one too.", "What a shell has below the lowest energy that is counted, as in the 2s bands of N, O and F, is left out, so its count can be short.", "Energies are from the valence-band top, and states are counted down to −12 eV. A shell may have gaps between its marks, so its centre is a mean and needn't be a level. Weight in a distant band can pull a mark far out, and the centre too.", "The shares of the highest filled and the lowest empty state are means over any states that are degenerate with them. Those within 0.3 eV can differ, since a flatter band nearby can outweigh that state.", "The rest of the states lies in shells that aren't named, such as most elements' outer s, or in no orbital, as between the atoms. Most metals' empty p shells aren't projected on, so their neighbours' counts and shares take in part of that weight.", "The d shell of Ce is wide enough to take in part of the neighbours' states, so its weight in the filled states can be too high.", "These states are calculated without spin–orbit coupling, which would split Ce 4f."], "structure": {"cell": {"a": 5.923, "c": 8.881}, "sites": [["Li", "8h", 0.1667, 0.6667, 0], ["Ce", "4a", 0, 0, 0.25], ["P", "4b", 0, 0.5, 0.25], ["N", "4c", 0, 0, 0]], "relaxed_in": "r²SCAN", "starting_structure": "a calculated one from the Alexandria database"}, "values": {"filled_shells": {"Ce 5d": {"electrons_per_atom": 2.2, "centre_eV": -2.42, "lower_mark_eV": -7.1, "upper_mark_eV": -0.9}, "Ce 4f": {"electrons_per_atom": 1.0, "centre_eV": -0.79, "lower_mark_eV": -2.1, "upper_mark_eV": -0.1}, "P 3p": {"electrons_per_atom": 4.1, "centre_eV": -1.29, "lower_mark_eV": -2.6, "upper_mark_eV": -0.5}, "N 2p": {"electrons_per_atom": 4.0, "centre_eV": -1.87, "lower_mark_eV": -2.9, "upper_mark_eV": -0.5}}, "shares_within_0.3_eV_of_the_valence_band_top_percent": {"N 2p": 42, "Ce 4f": 41, "P 3p": 10, "Ce 5d": 1, "the rest": 6}, "shares_within_0.3_eV_of_the_conduction_band_bottom_percent": {"Ce 5d": 69, "Ce 4f": 26, "P 3p": 1, "the rest": 4}, "shares_of_the_highest_filled_state_percent": {"Ce 4f": 46, "N 2p": 43, "P 3p": 4, "the rest": 7}, "shares_of_the_lowest_empty_state_percent": {"Ce 5d": 93, "Ce 4f": 1, "P 3p": 1, "the rest": 5}}, "ground_state": {"method": "r²SCAN", "program": "our DFT code", "energy_above_hull_meV_per_atom": 51, "magnetic_order": "none"}, "notes_on_the_results": {"notes": ["The remaining notes are on the crystal's structure and ground state.", "At its size, the gap in r²SCAN is typically 20 to 40% too narrow, by our tests, and can be under half the real one."]}, "run_times": {"this_property": ["Our DFT code, r²SCAN single point with density of states (10 atoms, 7×7×7 k-mesh, 13×13×13 k-mesh for the density of states): 21 s on 16 vCPUs (Intel Xeon)."]}}